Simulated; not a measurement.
{"material": "amorphous La₀.₉Y₀.₁O₁.₅ on Si", "family": "amorphous insulators on silicon, germanium and other cubic channels", "design": {"channel": "Si", "host": "La", "guest": "Y", "share": 0.1, "nitrogen": 0}, "what": "one cell of amorphous La₀.₉Y₀.₁O₁.₅", "formula": "La34Y4O57", "method": "Quenched from the melt with the learned potential PET-MAD, which also gave the vibrations, and relaxed with its cell in r²SCAN (our DFT code). The gap with vibrations is from one snapshot, so its difference from the gap at rest is noisy. A gap is at Γ. It passes over one filled level for every 20 anions, and up to as many empty ones that are spread over fewer than ten atoms. The optical permittivity is from r²SCAN in VASP.", "check_against_measurements": {"summary": "This method failed its check, against internal photoemission from one group on 12 channels and photoemission from seven groups on silicon. Between channels, a change in the insulator's conduction edge over the channel's valence edge was 0.68 eV off (root mean square), where 0.5 was allowed and predicting no change gives 0.70. A change of insulator was 0.69 eV off for electrons, against 0.64, and 0.87 for holes, against 0.92. Without silica, both were about twice as far off as predicting no change. Against internal photoemission, the conduction edges of insulators other than silica lay 0.5 eV too low on silicon, on average, and 0.5 eV too high on germanium. Barriers for holes were 0.7 eV too high on average, and Al₂O₃'s and HfO₂'s on silicon 0.9 to 2.3 eV too high. Nine of the alloy channels weren't compared, SiGe among them. The channel's gap, which the barrier for electrons subtracts, is unchecked, as are the density, the permittivity and the bonds.", "properties": {}}, "caveats": ["By our own rule, a cell is partly crystallised if its cations' strongest Bragg peak is over half a perfect crystal's. Glassy ones have 0.15 to 0.4 of it, and some lie between.", "The hybrid's gaps of these glasses can miss those of real films by about 2 eV either way. Silica's is 9.9 eV against a measured 8.9 (Afanas'ev and Stesmans, 2000)."], "quench_ps": 13.8, "partly_crystallised": true, "density_g_cm3": 5.729, "optical_permittivity_zz": 3.93, "gap_ev": {"r2scan": 3.201, "hse06": 4.143, "dielectric_dependent_pbe0": 4.909, "dielectric_dependent_pbe0_with_vibrations": 4.611}, "cations": {"La": {"anions_around": 5.971, "median_bond_angstrom": 2.437}, "Y": {"anions_around": 5.25, "median_bond_angstrom": 2.25}}, "largest_force_left_ev_angstrom": 0.044, "structure_from_learned_potential": {"lattice_angstrom": [[11.993, 0.0, 0.0], [0.0, 11.993, 0.0], [0.0, 0.0, 11.993]], "sites_fractional": [["O", 0.9638, 0.7068, 0.1026], ["O", 0.2278, 0.2615, 0.9432], ["Y", 0.4399, 0.062, 0.7709], ["La", 0.0017, 0.4308, 0.5438], ["La", 0.1826, 0.6909, 0.4406], ["O", 0.8225, 0.779, 0.6272], ["La", 0.2364, 0.0998, 0.0536], ["O", 0.2482, 0.4955, 0.0891], ["La", 0.6575, 0.1757, 0.9429], ["La", 0.8921, 0.8706, 0.4659], ["La", 0.1539, 0.9655, 0.6037], ["La", 0.695, 0.8679, 0.7566], ["O", 0.6027, 0.6962, 0.7011], ["O", 0.3713, 0.3184, 0.3494], ["La", 0.6493, 0.4648, 0.0967], ["Y", 0.3019, 0.1956, 0.4723], ["La", 0.2574, 0.5606, 0.7211], ["O", 0.8689, 0.2367, 0.253], ["O", 0.9303, 0.4326, 0.9907], ["O", 0.4421, 0.0907, 0.4115], ["O", 0.8614, 0.4929, 0.4215], ["La", 0.6137, 0.046, 0.5028], ["La", 0.0705, 0.5583, 0.0321], ["O", 0.5, 0.2274, 0.8171], ["O", 0.6604, 0.1659, 0.3524], ["La", 0.3425, 0.9413, 0.326], ["O", 0.4874, 0.5471, 0.058], ["O", 0.9477, 0.9844, 0.295], ["Y", 0.902, 0.6054, 0.2792], ["O", 0.8786, 0.5452, 0.672], ["O", 0.5893, 0.0112, 0.8771], ["La", 0.851, 0.4292, 0.8183], ["La", 0.5118, 0.6468, 0.8775], ["La", 0.523, 0.9198, 0.0474], ["La", 0.9647, 0.2726, 0.0987], ["O", 0.0182, 0.7299, 0.3409], ["La", 0.0236, 0.1539, 0.3777], ["O", 0.392, 0.7648, 0.9997], ["O", 0.2956, 0.1395, 0.6528], ["La", 0.9894, 0.7183, 0.7152], ["La", 0.5053, 0.2079, 0.2404], ["La", 0.0535, 0.8531, 0.1964], ["La", 0.2398, 0.8224, 0.8938], ["O", 0.5595, 0.6638, 0.442], ["O", 0.3575, 0.5833, 0.5608], ["O", 0.8937, 0.2609, 0.5031], ["O", 0.1118, 0.5833, 0.5962], ["O", 0.3787, 0.059, 0.1644], ["O", 0.5375, 0.3032, 0.0584], ["O", 0.0277, 0.4759, 0.2141], ["O", 0.7466, 0.6239, 0.1647], ["O", 0.7538, 0.0222, 0.6384], ["O", 0.096, 0.8787, 0.7774], ["La", 0.8839, 0.1598, 0.6623], ["La", 0.7481, 0.337, 0.3917], ["O", 0.4072, 0.4678, 0.8136], ["O", 0.2288, 0.7965, 0.2441], ["La", 0.3591, 0.6642, 0.1645], ["O", 0.1274, 0.2175, 0.188], ["O", 0.0578, 0.8095, 0.5564], ["O", 0.6148, 0.0877, 0.1132], ["O", 0.2934, 0.8417, 0.4957], ["Y", 0.7912, 0.7515, 0.0303], ["O", 0.5147, 0.9436, 0.6474], ["O", 0.9912, 0.0421, 0.5375], ["O", 0.7288, 0.8752, 0.1379], ["O", 0.3527, 0.7232, 0.7615], ["O", 0.0096, 0.339, 0.7192], ["O", 0.7455, 0.273, 0.7727], ["O", 0.7977, 0.7103, 0.3967], ["O", 0.1455, 0.3082, 0.4513], ["O", 0.3341, 0.0, 0.9029], ["O", 0.1304, 0.6402, 0.8601], ["O", 0.4735, 0.8222, 0.2238], ["La", 0.3789, 0.385, 0.9833], ["La", 0.7326, 0.6147, 0.5543], ["O", 0.0461, 0.1062, 0.7734], ["O", 0.865, 0.827, 0.8733], ["O", 0.3, 0.5614, 0.325], ["La", 0.2004, 0.3985, 0.2698], ["O", 0.2, 0.0611, 0.4137], ["La", 0.4511, 0.758, 0.5886], ["La", 0.4659, 0.4898, 0.421], ["La", 0.5744, 0.379, 0.732], ["La", 0.9729, 0.9832, 0.9025], ["O", 0.8626, 0.1279, 0.008], ["O", 0.6333, 0.7777, 0.9395], ["O", 0.6186, 0.4235, 0.5438], ["O", 0.7033, 0.9318, 0.3831], ["La", 0.1681, 0.2417, 0.7654], ["O", 0.6007, 0.4063, 0.2766], ["O", 0.6623, 0.4823, 0.8806], ["La", 0.771, 0.0513, 0.2223], ["La", 0.6479, 0.7639, 0.2924], ["O", 0.1154, 0.9459, 0.0257]]}, "structure_after_r2scan": {"lattice_angstrom": [[12.071, 0.24, 0.307], [0.24, 12.059, -0.211], [0.307, -0.211, 11.944]], "sites_fractional": [["O", 0.9638, 0.6983, 0.0964], ["O", 0.2164, 0.2684, 0.9594], ["Y", 0.4326, 0.0693, 0.772], ["La", 0.0004, 0.4309, 0.5463], ["La", 0.1907, 0.6902, 0.4441], ["O", 0.8216, 0.7779, 0.63], ["La", 0.2343, 0.0955, 0.0612], ["O", 0.2476, 0.5015, 0.0874], ["La", 0.6528, 0.1704, 0.9443], ["La", 0.8781, 0.89, 0.4817], ["La", 0.1499, 0.9654, 0.6041], ["La", 0.6901, 0.8692, 0.7585], ["O", 0.6027, 0.7049, 0.6998], ["O", 0.369, 0.3239, 0.3482], ["La", 0.6475, 0.4666, 0.095], ["Y", 0.2971, 0.2058, 0.4724], ["La", 0.2618, 0.5608, 0.7173], ["O", 0.8745, 0.2293, 0.2559], ["O", 0.9207, 0.4318, 0.9876], ["O", 0.442, 0.0984, 0.4096], ["O", 0.8605, 0.4923, 0.4216], ["La", 0.6084, 0.0563, 0.5039], ["La", 0.0722, 0.5472, 0.0219], ["O", 0.4929, 0.2314, 0.8245], ["O", 0.6624, 0.1682, 0.3517], ["La", 0.3452, 0.9444, 0.3307], ["O", 0.4861, 0.5472, 0.056], ["O", 0.9479, 0.9781, 0.2994], ["Y", 0.9059, 0.5933, 0.2748], ["O", 0.8755, 0.547, 0.6764], ["O", 0.574, 0.0107, 0.8807], ["La", 0.8456, 0.4291, 0.8189], ["La", 0.5135, 0.6482, 0.8757], ["La", 0.5325, 0.9156, 0.058], ["La", 0.9696, 0.2775, 0.1018], ["O", 0.0508, 0.6774, 0.3187], ["La", 0.0271, 0.1535, 0.3747], ["O", 0.3913, 0.776, 0.9988], ["O", 0.2992, 0.1608, 0.6534], ["La", 0.9901, 0.7199, 0.712], ["La", 0.509, 0.2079, 0.2427], ["La", 0.0527, 0.8359, 0.2047], ["La", 0.238, 0.8254, 0.8923], ["O", 0.5703, 0.6626, 0.4449], ["O", 0.3561, 0.5935, 0.5532], ["O", 0.8929, 0.2644, 0.5071], ["O", 0.1128, 0.5828, 0.5967], ["O", 0.3823, 0.0542, 0.1599], ["O", 0.5394, 0.3027, 0.0584], ["O", 0.0226, 0.451, 0.1975], ["O", 0.7462, 0.6206, 0.1625], ["O", 0.7594, 0.0178, 0.6258], ["O", 0.0962, 0.8725, 0.7753], ["La", 0.8837, 0.1602, 0.664], ["La", 0.7505, 0.3348, 0.3933], ["O", 0.409, 0.4706, 0.8125], ["O", 0.2311, 0.8109, 0.2532], ["La", 0.3568, 0.6695, 0.1613], ["O", 0.1268, 0.214, 0.1941], ["O", 0.0528, 0.8146, 0.5478], ["O", 0.6194, 0.0851, 0.1156], ["O", 0.2965, 0.8481, 0.5022], ["Y", 0.7944, 0.7436, 0.0254], ["O", 0.5153, 0.9489, 0.647], ["O", 0.9924, 0.0457, 0.5372], ["O", 0.7336, 0.8711, 0.1368], ["O", 0.3547, 0.7196, 0.7617], ["O", 0.01, 0.3358, 0.7185], ["O", 0.7418, 0.2698, 0.7792], ["O", 0.8133, 0.719, 0.3915], ["O", 0.1415, 0.3149, 0.4418], ["O", 0.2986, 0.0154, 0.8778], ["O", 0.1318, 0.6397, 0.8579], ["O", 0.4791, 0.8147, 0.2274], ["La", 0.3825, 0.3818, 0.9784], ["La", 0.7395, 0.6212, 0.5515], ["O", 0.0357, 0.1016, 0.7778], ["O", 0.8637, 0.8298, 0.8722], ["O", 0.3098, 0.5618, 0.3186], ["La", 0.2013, 0.405, 0.2669], ["O", 0.2033, 0.0685, 0.4199], ["La", 0.4519, 0.7624, 0.5904], ["La", 0.4703, 0.492, 0.4153], ["La", 0.5766, 0.3742, 0.7316], ["La", 0.9707, 0.9799, 0.9117], ["O", 0.8578, 0.1253, 0.0161], ["O", 0.6378, 0.7734, 0.9401], ["O", 0.6112, 0.413, 0.5425], ["O", 0.6982, 0.9351, 0.3863], ["La", 0.1603, 0.2324, 0.7817], ["O", 0.6069, 0.4046, 0.2748], ["O", 0.6571, 0.4862, 0.8756], ["La", 0.7785, 0.0519, 0.2169], ["La", 0.656, 0.7648, 0.2959], ["O", 0.1108, 0.9411, 0.0366]]}, "run_times": ["r²SCAN and HSE06 on the channel's crystal in our DFT code (8 atoms): 26 s on 16 vCPUs (Intel Xeon).", "melt, quench and vibrations of the glass with PET-MAD, 6 runs (95 atoms): 1,788 to 1,852 s each on 4 vCPUs (AMD EPYC).", "r²SCAN relaxation of the glass in our DFT code, 6 runs (95 atoms): 297 to 774 s each on 16 vCPUs (AMD EPYC, Intel Xeon).", "levels of the glass in our DFT code, once with HSE06 and twice with dielectric-dependent PBE0, 6 runs (95 atoms): 332 to 578 s each on 16 vCPUs (AMD EPYC, Intel Xeon).", "melt and quench of the insulator on the channel with PET-MAD, 10 runs (204 atoms): 980 to 2,037 s each on 16 vCPUs (AMD EPYC).", "r²SCAN relaxation of the stack in our DFT code, 10 runs (204 atoms): 153 to 421 s each on 16 vCPUs (AMD EPYC, Intel Xeon)."]}